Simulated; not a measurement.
{"formula": "Au4Ga2Sn", "space_group": "R-3m", "property": "orbital make-up of the electronic states", "method": {"name": "r²SCAN, with Löwdin's projections of the states", "program": "our DFT code", "known_error": "In our tests on 61 crystals, our DFT code and VASP agreed within 0.05 eV on a centre and 1 point on a share nine times in ten, but another choice of orbitals often changes a share by 10 to 60% of itself, and typically moves a centre by 0.1 eV, or by 0.3 for an early metal's d and 0.7 for a metal's p."}, "notes": ["Our DFT code projects the states on free atoms' orbitals, made orthogonal by Löwdin's method, and our own script averages over energy, so counts and shares are approximate.", "A shell's centre is the mean energy of the middle 80% of its filled states, over all its element's atoms, and its marks are the means around their 10% and 90% points. Its count includes its share of the bonds, so a formally empty shell has one too.", "Energies are from the Fermi level, and states are counted down to −12 eV, or −17 for Ga 4s, Ga 4p, Sn 5s and Sn 5p. A shell may have gaps between its marks, so its centre is a mean and needn't be a level. Weight in a distant band can pull a mark far out, and the centre too.", "Densities of states are of both spins, and are converged to about 5%, except beside narrow peaks and in dips. Those at the Fermi level are averaged over about 0.1 eV, so beside a steep edge they take in its tail.", "The rest of the states lies in shells that aren't named, such as most elements' outer s, or in no orbital, as between the atoms. Most metals' empty p shells aren't projected on, so their neighbours' counts and shares take in part of that weight.", "These states are calculated without spin–orbit coupling, which would split Au 5d and Sn 5p."], "values": {"filled_shells": {"Au 5d": {"electrons_per_atom": 9.6, "centre_eV": -4.87, "lower_mark_eV": -6.4, "upper_mark_eV": -3.3}, "Ga 4s": {"electrons_per_atom": 1.4, "centre_eV": -6.26, "lower_mark_eV": -9.3, "upper_mark_eV": -1.1}, "Ga 4p": {"electrons_per_atom": 2.1, "centre_eV": -3.9, "lower_mark_eV": -7.8, "upper_mark_eV": -0.5}, "Sn 5s": {"electrons_per_atom": 1.6, "centre_eV": -7.33, "lower_mark_eV": -9.6, "upper_mark_eV": -1.6}, "Sn 5p": {"electrons_per_atom": 2.8, "centre_eV": -3.47, "lower_mark_eV": -6.6, "upper_mark_eV": -0.4}}, "states_at_the_fermi_level_per_eV_per_atom": 0.37, "mean_states_per_eV_per_atom_in_ranges_from_the_fermi_level": {"−1.5 to 0 eV": 0.37, "−0.3 to 0 eV": 0.38, "0 to 0.3 eV": 0.35, "0 to 1.5 eV": 0.31}, "shares_at_the_fermi_level_percent": {"Ga 4p": 30, "Sn 5p": 24, "Au 5d": 16, "Ga 4s": 9, "Sn 5s": 4, "the rest": 17}, "states_at_the_fermi_level_per_eV_per_atom_of_its_element": {"Au 5d": 0.1, "Ga 4s": 0.12, "Ga 4p": 0.39, "Sn 5s": 0.1, "Sn 5p": 0.62}}, "structure": {"cell": {"a": 4.241, "c": 27.56}, "sites": [["Au", "6c", 0, 0, 0.1061], ["Au", "6c", 0, 0, 0.3861], ["Ga", "6c", 0, 0, 0.201], ["Sn", "3a", 0, 0, 0]], "relaxed_in": "r²SCAN", "starting_structure": "a calculated one from the Alexandria database"}, "ground_state": {"method": "r²SCAN", "program": "our DFT code", "energy_above_hull_meV_per_atom": 62, "magnetic_order": "none"}, "notes_on_the_results": {"notes": ["Within 1.5 eV of the Fermi level the density of states, per eV and atom and averaged over about 0.1 eV, is highest (0.40) at −0.75 eV. Within 1.5 eV of the Fermi level it is lowest (0.25) at +1.30 eV."]}, "run_times": {"this_property": ["Our DFT code, r²SCAN single point with density of states (7 atoms, 10×10×10 k-mesh, 18×18×18 k-mesh for the density of states): 33 s on 16 vCPUs (AMD EPYC)."]}}